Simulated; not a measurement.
{"film": "amorphous In–Sn–Zn oxide (In:Sn:Zn = 1:1:1)", "defect": "a proton", "series": "Protons in whole cells of amorphous oxides, from film to film", "method": "Plane-wave PAW DFT in our DFT code, at the one k-point (¼, ¼, ¼) and at the film's own fixed lattice. r²SCAN found the structures, with the middle of a smooth cutoff at 330 eV in the searches and then at 540 eV. HSE06, DD-PBE0 and HISS are single points at those structures, at 510 eV. DD-PBE0 has 1/ε∞ = 0.256 of exact exchange, by the film's calculated ε∞, and HISS is a double range-separated hybrid. An even number of electrons was relaxed without spin, and then tested for a lower magnetic state in r²SCAN, but not in the hybrids. \"HSE06, relaxed\" has each structure converged again in HSE06. The search alone was at the k-point (½, ½, ½). A site is named by the metals about its O in the perfect film. The proton was relaxed from three starts on every O, and from more on the lower ones, with no anneal of the film. The hydride was relaxed in holes throughout the cell, and again about the lowest. A minimum or a hop wasn't kept if its atoms that move over 0.5 Å are 20 or more, and form a chain across the cell, and so join their own images. A glass can relax for good when it's disturbed. So at low or limiting minima the defect was undone and the film relaxed, and any gain of over 0.05 eV was added back there, and at each minimum that is nearer to that film than to the first. That test can miss a gain, so a low site may still owe some of its depth to one. It can also find a gain that a form hadn't taken, which puts that form too high. At −1, H was also searched throughout the cell as a hydroxyl beside two electrons that metals trap, mostly by drawing two metals together as the O between them made way, or by making room for a lone pair on any Sn, Sb or Ge. That search was at (¼, ¼, ¼), and passed over any form whose undoing left the glass itself lower. Each such form has its own correction for images. It had no hops, so how fast it arises is unknown. Hops between those minima were then tried in rounds, the likeliest to carry the flow first, by nudged elastic bands or from guessed saddles, and each saddle was converged and relaxed down both sides. It gets the lesser of their gains, and lies no lower than either. A converged elastic band also joins its own ends, at its top, and a low one that failed to was run longer, with twice the images. A band can step over a narrow saddle or a gain, or pass through a minimum or a hop that spans the cell, and so may join its ends too low. The search paired only minima whose O lie within 3.5 Å in the perfect film, and tried at most two hops between two O. But the film can shift two O together, so a last stage also allowed pairs whose O lie further apart, and any hop that was guessed to be low. It tried those that were likely to lower the way across, in up to six rounds. The long-range barrier is the top of the lowest way that was found from a site to its own periodic image, over the cell's lowest site, without the zero-point energy. The diffusivity D is that of one defect in equilibrium on the whole periodic network, as the mean of three axes. The search aims at the lowest way in any direction, so D is often that of one channel, which repeats from cell to cell. Rates are from harmonic transition-state theory with quantum modes and no thermal expansion, times Skodje and Truhlar's tunnelling factor for a parabolic barrier. A prefactor is one saddle's rate divided by exp(−barrier/kT), so it includes the zero-point energy, which the barrier leaves out. Every method's rate has r²SCAN's prefactor, in which any other mode within 15 cm⁻¹ of zero counts as 15. The modes are the whole cell's, at the search's settings. A site's share of the time includes its vibrations' free energy, and a rate from the lowest site counts only for that site's share. Only the sites and saddles that matter most were converged at 540 eV, and have their own hybrids and modes. The rest keep the search's energies, moved as those moved on average, though a hybrid can reorder them by a few tenths of an eV. A step's free energy is never taken as lower than that of either end. Where unconverged minima more than halved D in that way, the weightiest were converged too. A missed hop would make D too low, and a missed deeper site too high. A real film also has rarer and deeper sites than one cell, and other defects that trap, so fewer defects should move more slowly there. A formation energy has the Fermi level at the same method's conduction edge, with the atoms at rest, counts O from ½O₂ and H from ½H₂, and has Kumagai and Oba's correction for a charge's images, as the mean over the cell's converged structures at that charge. The level is the Fermi level at which the lowest forms that were found at the two charges tie, wherever they lie in the cell. It's counted from that edge, so one in the gap is negative. D at the edge is for the Fermi level at the conduction edge, if the proton freely becomes the cell's lowest hydride or, where that was searched, its lowest hydroxyl beside two trapped electrons, which are assumed not to move. It counts H's own three modes in each. A hydride can in fact hop, which may raise it by several decades where the (+1/−1) level is in the gap, while a lower form at −1 would lower it. A metal counts as bonded to O and to H within 2.65 and 2.45 Å for In, 2.6 and 2.35 Å for Sn and 2.5 and 2.25 Å for Zn. A bond to O is broken or made if it passes that by 0.15 Å on both sides.", "film's_making": "The film is modelled by 6 cubic and periodic cells of 150 atoms, with no surface and no hydrogen of their own. They're fully oxidised (In at +3, Sn at +4, Zn at +2), so no cation dopes them, and they have no carriers. A learned potential cooled each from a melt, at 30 K/ps from 1,900 to 700 K, at no pressure. Its cations began mixed at random, and cells so small can't show whether they would separate. 1 more of this film's cells was dropped for beginning to crystallise. r²SCAN relaxed the cells to zero pressure, though a cube keeps a shear stress, mostly of 1 to 2 GPa, and aged them: it put a vacancy (neutral, and +2) or a proton at each O, or a hydride beside each metal atom, relaxed, undid that and relaxed again, and kept forms that were over 0.04 eV lower with no O–O or metal–metal bond. A wider search can still find lower ones. A sputtered or ALD film isn't made so, and its structure may differ.", "known_errors": "The following tests are of the same methods in amorphous In–Ga–Zn oxides, and not in this film. In six cells of different compositions, r²SCAN's search went on with more starts at every O and about 70% more hops, but within its limits on which minima it pairs. That moved the barrier by at most 0.04 eV (3%), and D at 300 °C by at most 0.4 of a decade. An anneal by a learned potential, of 32 ps at up to 900 K, then led to a deeper site in two, by 0.12 and 0.18 eV (9 and 15% of the barrier, and about a decade in D), or in all six, by up to 0.5, if changes that span the cell count. In 14 cells the lowest site and the two weightiest saddles were converged again in a cell eight times as large, in r²SCAN at the lower cutoff and with no new search. The heights of 27 saddles moved by 0.12 eV (root mean square; 9% of the mean barrier), and by up to 0.3, while 1 didn't converge. None of those cells was of lowered density. Some of a site's depth in a hybrid may be a gain of the film's that r²SCAN lacks. The remaining tests were of single hops in such films. At the full cutoff and with opposite finite differences, 12 hops' r²SCAN prefactors moved by 0.08 of a decade (root mean square; 20%), but the harmonic approximation itself wasn't tested. At the same structures, 31 r²SCAN barriers differed in VASP by 0.05 eV (root mean square; 6%). Against the RPA at the same structures, 36 barriers of defects with H were on average 12% lower in r²SCAN, and 7 to 8% in HSE06 and DD-PBE0, while HISS's scattered by 12%. For 24 of bare vacancies, the root mean square difference was 5% in HSE06 and DD-PBE0, 10% in r²SCAN and 14% in HISS.", "lab_check": "Nothing that this method gives for defects in this film has been checked against measurements. Against six measured amorphous oxides with Sn or Mg, HSE06's gaps were on average 31% too narrow, and HISS's and DD-PBE0's 12 and 15% off (root mean squares). What follows is of the same method in oxides of In, Ga and Zn alone. For H⁺ in crystalline In₂O₃, HSE06's diffusivity at 450 °C was 6 times the measured one, within our bar of 30 times, but its activation energy was 44% (0.21 eV) too high, which misses our bar of 25%. In amorphous InGaZnO₄, HSE06's diffusivity (a geometric mean of eight cells) was off from four measured ones by a factor of 12 (from the logarithms' root mean square), within the bar of 30, being about 12 times too low at 100 °C and 19 times too high at 400. Its activation energy was 54% (0.44 eV) over the slope through those four, which misses the bar of 25%, and the other methods' were 46 to 68% over. The search was widened after the first comparison, in which HSE06 had a factor of 14 and 61%. The four are from one study, by way of a later paper's figure, of films rich in H whose ratio we took to be 1:1:1, and don't lie on one line: deuterium's slope up to 200 °C is 0.89 eV, and H's from 300 °C is 1.29. In crystalline ZnO, where we set no bar as measured slopes disagree, HSE06's diffusivity at 300 °C was about 85 times two measured ones, which traps may lower. Models of films' anneals and transistors' drift that were built on like calculations have missed their tests against measurements.", "cell": {"name": "cell 6", "atoms": "In20 Sn20 Zn20 O90", "side_Å": 12.39, "film's_density_g/cm³": 6.49, "defects_per_cm³": "5e+20"}, "search": "408 relaxations and 370 tried hops (10 of them in the last stage) gave 289 minima and 279 saddles that were kept. Of those, 7 sites and 16 tops were converged at 540 eV and kept, which in r²SCAN at 300 °C have 97% of the defect's time and 75% of the resistance. The main ones are given.", "lowest_sites": [{"site": "O 67 (SnZn2)", "hydrogen": [{"nearest_O_Å": 1.002, "next_O_Å": 1.54, "between_those_O_Å": 2.51, "nearest_O's_metals": "Zn at 1.93 Å (4 O), Sn at 1.99 Å (6 O)", "Bader_charge_e": 0.64}], "film's_change": {"furthest_move": "O by 0.88 Å", "move_over_0.5_Å": "2 O", "bonds_broken": "2 Zn–O", "bonds_made": "1 Sn–O"}, "over_the_lowest_eV": {"r²SCAN": 0.0, "HSE06": 0.0, "DD-PBE0": 0.0, "HISS": 0.0, "HSE06, relaxed": 0.0}, "share_of_the_defect's_time_in_r²SCAN": {"100 °C": "36%", "400 °C": "21%"}}, {"site": "O 67 (SnZn2)", "hydrogen": [{"nearest_O_Å": 1.019, "next_O_Å": 1.51, "between_those_O_Å": 2.51, "nearest_O's_metals": "Zn at 1.99 Å (4 O), Sn at 2.00 Å (5 O)", "Bader_charge_e": 0.64}], "film's_change": {"furthest_move": "O by 0.42 Å", "bonds_broken": "1 Zn–O"}, "over_the_lowest_eV": {"r²SCAN": 0.0, "HSE06": 0.02, "DD-PBE0": 0.02, "HISS": 0.06, "HSE06, relaxed": 0.03}, "share_of_the_defect's_time_in_r²SCAN": {"100 °C": "24%", "400 °C": "12%"}}, {"site": "O 108 (InSnZn)", "hydrogen": [{"nearest_O_Å": 0.968, "next_O_Å": 2.41, "between_those_O_Å": 2.91, "nearest_O's_metals": "Zn at 2.12 Å (6 O), In at 2.18 Å (6 O), Sn at 2.25 Å (6 O)", "Bader_charge_e": 0.58}], "film's_change": {"furthest_move": "O by 0.20 Å"}, "over_the_lowest_eV": {"r²SCAN": 0.07, "HSE06": 0.16, "DD-PBE0": 0.16, "HISS": 0.27, "HSE06, relaxed": 0.16}, "share_of_the_defect's_time_in_r²SCAN": {"100 °C": "31%", "400 °C": "46%"}}], "lowest_way_across_in_r²SCAN": {"steps": 26, "sites": "O 64 (InSnZn), O 67 (SnZn2), O 139 (Sn2Zn2), O 130 (InSnZn2), O 108 (InSnZn), O 133 (SnZn3), O 95 (InZn3), O 148 (In2Sn), O 66 (InSnZn), O 128 (In2SnZn), O 84 (In2Zn2), O 64 (InSnZn)"}, "limiting_steps": [{"step": "the proton moves to another O", "top": "a saddle", "sites": ["InSnZn", "SnZn2"], "H_moves_Å": 2.21, "film's_change": {"furthest_move": "O by 0.36 Å"}, "hydrogen": [{"nearest_O_Å": 1.223, "next_O_Å": 1.27, "between_those_O_Å": 2.42, "nearest_O's_metals": "Zn at 2.02 Å (4 O), Sn at 2.07 Å (5 O), In at 2.26 Å (5 O)", "Bader_charge_e": 0.61}], "atoms_within_3.5_Å_of_the_moving_H_xyz": "H 0.00 0.00 0.00; O 0.27 1.15 -0.30; O -0.57 -0.87 0.74; Zn -1.02 1.09 1.24; O -2.52 0.83 0.07; Zn 0.56 -1.53 2.19; Sn 2.23 1.73 0.00; Sn -2.59 -1.24 0.25; O 2.04 1.09 1.92; O 0.71 -0.44 -2.95; In -1.11 2.64 -1.30; In -1.29 -0.60 -2.93; O 2.29 -2.06 1.40; O -0.67 1.75 2.92", "imaginary_wavenumber_cm⁻¹": 1197, "over_the_lowest_site_eV": {"r²SCAN": 1.47, "HSE06": 1.69, "DD-PBE0": 1.71, "HISS": 2.08, "HSE06, relaxed": 1.69}, "prefactor_from_r²SCAN's_lowest_site_THz": {"100 °C": 9600.0, "200 °C": 2400.0, "300 °C": 1200.0, "400 °C": 730.0}, "share_of_the_network's_resistance_in_r²SCAN": {"100 °C": "42%", "400 °C": "28%"}}, {"step": "the proton turns on its O", "top": "a saddle", "sites": ["In2SnZn"], "H_moves_Å": 2.91, "film's_change": {"furthest_move": "O by 1.97 Å", "move_over_0.5_Å": "2 O and 1 Zn", "bonds_broken": "1 In–O and 2 Zn–O", "bonds_made": "1 In–O, 1 Sn–O and 2 Zn–O"}, "hydrogen": [{"nearest_O_Å": 0.969, "next_O_Å": 2.11, "between_those_O_Å": 2.76, "nearest_O's_metals": "In at 2.23 Å (6 O), Zn at 2.25 Å (5 O), Sn at 2.26 Å (5 O)", "Bader_charge_e": 0.54}], "atoms_within_3.5_Å_of_the_moving_H_xyz": "H 0.00 0.00 0.00; O -0.46 0.07 0.85; O 0.27 1.62 -1.32; In 1.07 -2.02 -0.37; In -0.07 2.26 0.69; Zn -0.83 -0.07 -2.40; O 2.49 -0.27 -0.45; O -2.03 -1.02 -1.28; Sn -2.65 -0.06 0.30; O 1.38 -1.44 1.81; O 0.51 -1.49 -2.41; Zn -0.58 -1.43 2.53; O -2.27 1.72 1.08; Zn 2.13 1.36 -1.82; O -0.58 -3.13 0.20; In 2.79 0.17 1.59; O 1.93 2.16 1.58", "imaginary_wavenumber_cm⁻¹": 93, "over_the_lowest_site_eV": {"r²SCAN": 1.29, "HSE06": 1.4, "DD-PBE0": 1.41, "HISS": 1.59, "HSE06, relaxed": 1.4}, "prefactor_from_r²SCAN's_lowest_site_THz": {"100 °C": 80.0, "200 °C": 74.0, "300 °C": 73.0, "400 °C": 74.0}, "share_of_the_network's_resistance_in_r²SCAN": {"100 °C": "25%", "400 °C": "4%"}}, {"step": "the proton moves to another O", "top": "a saddle", "sites": ["In2Sn", "InSnZn2"], "H_moves_Å": 1.99, "film's_change": {"furthest_move": "Zn by 0.73 Å", "move_over_0.5_Å": "1 Zn and 1 O", "bonds_broken": "2 Zn–O", "bonds_made": "1 Sn–O and 2 Zn–O"}, "hydrogen": [{"nearest_O_Å": 1.227, "next_O_Å": 1.26, "between_those_O_Å": 2.43, "nearest_O's_metals": "Sn at 2.07 Å (6 O), In at 2.19 Å (6 O), In at 2.37 Å (6 O)", "Bader_charge_e": 0.6}], "atoms_within_3.5_Å_of_the_moving_H_xyz": "H 0.00 0.00 0.00; O -0.27 -1.08 0.52; O -0.05 1.25 -0.14; In -1.67 0.70 1.23; O 0.72 -0.51 -2.14; Sn 1.35 -1.00 1.81; O 0.33 0.82 2.32; O 2.47 -0.03 0.42; Sn -0.26 1.23 -2.18; O -2.16 0.71 -1.86; Zn 1.25 2.40 1.27; In 2.74 -0.47 -1.56; O -3.02 -0.97 0.26; Zn 0.48 -2.45 -2.07; In -1.68 -2.75 0.51; O -1.82 -2.36 -1.76", "imaginary_wavenumber_cm⁻¹": 1176, "over_the_lowest_site_eV": {"r²SCAN": 1.51, "HSE06": 1.64, "DD-PBE0": 1.65, "HISS": 1.84, "HSE06, relaxed": 1.66}, "prefactor_from_r²SCAN's_lowest_site_THz": {"100 °C": 2700.0, "200 °C": 850.0, "300 °C": 450.0, "400 °C": 310.0}, "share_of_the_network's_resistance_in_r²SCAN": {"100 °C": "3%", "400 °C": "7%"}}, {"step": "the proton moves to another O", "top": "a saddle", "sites": ["In2Zn2", "InSnZn"], "H_moves_Å": 1.49, "film's_change": {"furthest_move": "O by 0.56 Å", "move_over_0.5_Å": "1 O", "bonds_made": "1 Zn–O"}, "hydrogen": [{"nearest_O_Å": 1.217, "next_O_Å": 1.3, "between_those_O_Å": 2.52, "nearest_O's_metals": "Zn at 2.02 Å (5 O), Sn at 2.12 Å (6 O), In at 2.34 Å (6 O)", "Bader_charge_e": 0.6}], "atoms_within_3.5_Å_of_the_moving_H_xyz": "H 0.00 0.00 0.00; O 0.03 -1.14 -0.42; O -0.02 1.22 0.45; Zn -1.86 -0.74 -1.03; Zn 1.91 1.18 0.17; O 2.10 -0.48 1.53; In 0.39 -1.98 1.74; O -1.61 0.95 -1.94; O 2.44 -0.13 -1.21; O -0.96 -0.51 2.58; Sn 1.25 -1.59 -2.09; In -0.52 1.62 2.54; In -1.22 2.70 -0.78; O -2.66 -1.57 0.48", "imaginary_wavenumber_cm⁻¹": 1129, "over_the_lowest_site_eV": {"r²SCAN": 1.36, "HSE06": 1.6, "DD-PBE0": 1.62, "HISS": 1.97, "HSE06, relaxed": 1.59}, "prefactor_from_r²SCAN's_lowest_site_THz": {"100 °C": 32000.0, "200 °C": 11000.0, "300 °C": 5900.0, "400 °C": 3900.0}, "share_of_the_network's_resistance_in_r²SCAN": {"100 °C": "1%", "400 °C": "1%"}, "sets_the_barrier_in": ["r²SCAN"]}, {"step": "the proton moves to another O", "top": "a saddle", "sites": ["SnZn2", "In2SnZn"], "H_moves_Å": 1.83, "film's_change": {"furthest_move": "O by 0.38 Å", "bonds_broken": "1 Sn–O"}, "hydrogen": [{"nearest_O_Å": 1.162, "next_O_Å": 1.26, "between_those_O_Å": 2.4, "nearest_O's_metals": "Zn at 1.96 Å (4 O), Sn at 1.97 Å (5 O)", "Bader_charge_e": 0.58}], "atoms_within_3.5_Å_of_the_moving_H_xyz": "H 0.00 0.00 0.00; O -0.84 -0.16 -0.79; O 0.68 0.40 0.99; Sn -1.89 0.64 0.67; Zn 0.36 0.66 -2.10; In 2.07 -1.18 0.03; O 0.52 -2.55 0.42; O 1.57 -0.83 -2.11; Zn 0.45 -0.71 2.70; O 1.39 2.27 -1.13; O -1.13 2.30 1.37; In 1.03 2.57 0.93; O -1.84 -0.51 2.23; Zn -0.74 -2.89 -1.02; O 2.54 -0.79 2.18", "imaginary_wavenumber_cm⁻¹": 706, "over_the_lowest_site_eV": {"r²SCAN": 1.47, "HSE06": 1.48, "DD-PBE0": 1.49, "HISS": 1.6, "HSE06, relaxed": 1.48}, "prefactor_from_r²SCAN's_lowest_site_THz": {"100 °C": 640.0, "200 °C": 320.0, "300 °C": 210.0, "400 °C": 160.0}, "share_of_the_network's_resistance_in_r²SCAN": {"100 °C": "0%", "400 °C": "0%"}, "sets_the_barrier_in": ["HSE06", "DD-PBE0", "HISS", "HSE06, relaxed"]}], "long-range_barrier_eV": {"r²SCAN": 1.36, "HSE06": 1.48, "DD-PBE0": 1.49, "HISS": 1.6, "HSE06, relaxed": 1.49}, "its_range_across_methods": {"eV": 0.24, "percent_of_their_mean": 16}, "that_barrier_plus_the_lowest_site's_formation_energy_eV": {"r²SCAN": -0.11, "HSE06": 0.05, "DD-PBE0": 0.38, "HISS": 0.38, "HSE06, relaxed": 0.11}, "level_(+1/−1)_between_the_lowest_forms,_with_H⁻_alone_at_−1,_from_the_conduction_edge_eV": {"r²SCAN": 1.44, "HSE06": 1.37, "DD-PBE0": 1.04, "HISS": 1.07, "HSE06, relaxed": 1.32}, "that_level_with_the_lower_of_H⁻_and_a_hydroxyl_beside_two_trapped_electrons_eV": {"r²SCAN": 0.91, "HSE06": 0.86, "DD-PBE0": 0.55, "HISS": 0.73, "HSE06, relaxed": 0.8}, "methods_agree_on_that_one's_sign": true, "note_on_it": "In r²SCAN it rests on a shallow trap, whose electrons the band may take in a larger cell.", "diffusivity": {"100 °C": {"log10_of_D_in_cm²/s": {"r²SCAN": -18.3, "HSE06": -19.7, "DD-PBE0": -20.0, "HISS": -22.1, "HSE06, relaxed": -19.9}, "range_in_decades": 3.8, "log10_of_D_at_the_edge": "the same", "proton's_over_deuteron's_in_r²SCAN": 2.1}, "200 °C": {"log10_of_D_in_cm²/s": {"r²SCAN": -14.8, "HSE06": -15.8, "DD-PBE0": -16.0, "HISS": -17.7, "HSE06, relaxed": -16.0}, "range_in_decades": 2.9, "log10_of_D_at_the_edge": "the same", "proton's_over_deuteron's_in_r²SCAN": 1.9}, "300 °C": {"log10_of_D_in_cm²/s": {"r²SCAN": -12.4, "HSE06": -13.3, "DD-PBE0": -13.4, "HISS": -14.8, "HSE06, relaxed": -13.4}, "range_in_decades": 2.3, "log10_of_D_at_the_edge": "the same", "proton's_over_deuteron's_in_r²SCAN": 1.7}, "400 °C": {"log10_of_D_in_cm²/s": {"r²SCAN": -10.8, "HSE06": -11.5, "DD-PBE0": -11.6, "HISS": -12.7, "HSE06, relaxed": -11.5}, "range_in_decades": 2.0, "log10_of_D_at_the_edge": "the same", "proton's_over_deuteron's_in_r²SCAN": 1.6}}, "Arrhenius_fit_of_D": {"activation_energy_eV": {"r²SCAN": 1.25, "HSE06": 1.38, "DD-PBE0": 1.4, "HISS": 1.56, "HSE06, relaxed": 1.39}, "log10_of_D0_in_cm²/s": {"r²SCAN": -1.5, "HSE06": -1.2, "DD-PBE0": -1.1, "HISS": -1.1, "HSE06, relaxed": -1.1}}, "notes": ["The defect was undone at 74 minima of charge +1, and the film gained under 0.05 eV at each."], "run_times": ["rough r²SCAN relaxations of a search, in our DFT code, 80 runs (150 atoms): 34 to 700 s each on 4 vCPUs (AMD EPYC, Intel Xeon).", "rough r²SCAN searches for saddles, from guesses or nudged elastic bands, with their descents, in our DFT code, 368 runs (151 atoms): 95 to 2,878 s each on 4 vCPUs (AMD EPYC, Intel Xeon).", "rough r²SCAN nudged elastic bands with twice the images, and their saddles and descents, in our DFT code (151 atoms): 425 s on 8 vCPUs (AMD EPYC).", "r²SCAN relaxation and single point, in our DFT code, 7 runs (151 atoms): 170 to 625 s each on 8 vCPUs (AMD EPYC, Intel Xeon).", "single points in HSE06, DD-PBE0, HISS, with the search for lower states, in our DFT code, 23 runs (151 atoms): 36 to 83 s each on one H100.", "HSE06 relaxation and single point, in our DFT code, 7 runs (151 atoms): 23 to 45 s each on one H100.", "the whole cell's rough r²SCAN force constants, by finite differences, in our DFT code, 23 runs (151 atoms): 107 to 158 s each on one H100.", "r²SCAN saddle search and single point, in our DFT code, 16 runs (151 atoms): 193 to 1,036 s each on 8 vCPUs (AMD EPYC, Intel Xeon).", "HSE06 saddle search and single point, in our DFT code, 16 runs (151 atoms): 27 to 57 s each on one H100.", "the molecule H₂ in each method, in our DFT code (2 atoms): 73 s on one H200."]}